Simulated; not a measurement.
{"formula": "Ra2NbVO6", "space_group": "I4/mmm", "property": "effective masses", "method": {"name": "r²SCAN+U without spin–orbit coupling or phonons, as the bare bands' conductivity masses, averaged over each edge's carriers at 300 K", "program": "The DFT code and BoltzTraP2 26.3.1"}, "notes": ["A carrier's mass is the harmonic mean over directions.", "The distance to the next band is the least at one k-point, among the states within 0.1 eV of the edge.", "The moments are held in their order, which a real crystal may have lost at 300 K. Another order, even of nearly the same energy, can halve or double a heavy mass.", "Values are capped at 50 mₑ. A heavier mass is only rough, and the interpolation's noise can make it far too light.", "These masses can depend strongly on the U, and with the same U two codes differed by a quarter in one of our tests. Real carriers in such a crystal may hop as small polarons, which are left out.", "The remaining notes are on the crystal's structure and ground state.", "Nearly all the compounds of Ra from which the hull is built are copies of like elements' compounds, so a missing competing phase is likelier than usual.", "In our tests on oxides, the gap in r²SCAN with a U missed measured ones by 0.5 eV on average, and was about as often too wide as too narrow.", "r²SCAN+U can choose the wrong magnetic order, or give one to a crystal that really has none.", "With a U, an order of the d orbitals can distort a crystal far more than it really does."], "caution": "Some of these results are doubtful; see the notes after them.", "values": {"electron_mass_mₑ": 0.69, "electron_masses_by_direction_mₑ": {"in the ab plane": 0.46, "along c": "over 50"}, "electron_density_of_states_mass_mₑ": 1.7, "effective_density_of_conduction_states_at_300_K_per_cm3": 5.6e+19, "distance_to_the_next_conduction_band_of_its_spin_eV": 0.73, "hole_mass_mₑ": 6.1, "hole_masses_by_direction_mₑ": {"in the ab plane": 6.3, "along c": 5.7}, "hole_density_of_states_mass_mₑ": 9.0, "effective_density_of_valence_states_at_300_K_per_cm3": 6.7e+20, "distance_to_the_next_valence_band_of_its_spin_eV": 0.0}, "structure": {"cell": {"a": 5.756, "c": 8.354}, "sites": [["Ra", "4d", 0, 0.5, 0.25], ["Nb", "2a", 0, 0, 0], ["V", "2b", 0, 0, 0.5], ["O", "4e", 0, 0, 0.24], ["O", "8h", 0.2491, 0.2491, 0]], "relaxed_in": "r²SCAN+U (U = 1 eV on V)", "starting_structure": "a guess, made by putting other elements into another crystal's structure, with its cell estimated from like compounds, by learned potentials and a fit to DFT's volumes"}, "ground_state": {"method": "r²SCAN+U", "program": "dft", "energy_above_hull_meV_per_atom": 18, "magnetic_order": "antiferromagnetic"}, "notes_on_the_results": {"notes": ["Electrons: 0.46 mₑ in the ab plane and 14000 along c, with a harmonic mean of 0.69. Their density-of-states mass, with all bands and valleys, is 1.71 mₑ. At the edge's own wavevector, the next band of its spin lies 0.74 eV higher. Among the states within 0.1 eV of the edge, that vertical distance falls to about 0.73 eV.", "The gap of these bands, 0.65 eV, is well under HSE06's, 1.87, but HSE06 can overstate the gaps of such compounds, so either may be the nearer.", "The magnetic cell is twice as large as the crystal's primitive cell. That folds the bands, so the next band can be the same one, brought from another wavevector.", "The remaining notes are on the crystal's structure and ground state.", "The crystal's relaxation began in space group Fm-3m with 10 atoms in the primitive cell, and didn't keep that symmetry.", "The lowest calculated mixture of competing phases rests on the fitted energy of V, with which that metal's compounds are usually off by 0.1 eV for each of its atoms, and seldom by over 0.3. Alloys and other metal-rich compounds of V are left out in r²SCAN+U, and one of them might lower the mixture.", "Against the structure on which the magnetic orders were first compared, the lowest one's relaxation strains the crystal by up to 1.8% and shifts atoms by up to 0.05 Å."], "on_the_method": {"known_error": "We have no test on magnets or on bands as narrow as its holes', whose masses depend strongly on the functional and the U, and whose real carriers often hop as small polarons."}}, "run_times": {"this_property": ["r²SCAN+U single point with band energies, 7 runs (20 atoms, 216 k-points, spin-polarised): from 16 s (bands at 1 k-point) to 2.4 min (bands at 320 k-points) on 16 vCPUs, summing to 8.3 min.", "BoltzTraP2, band interpolation and Boltzmann transport (20 atoms, 6 bands, 749 irreducible k-points): 26 s on 4 vCPUs (Intel Xeon).", "Together these used 2.3 vCPU-hours."]}}